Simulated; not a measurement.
{"formula": "Na4TiO4", "space_group": "P-1", "property": "orbital make-up of the electronic states", "method": {"name": "r²SCAN, with Löwdin's projections of the states", "program": "our DFT code", "known_error": "In our tests on 61 crystals, our DFT code and VASP agreed within 0.05 eV on a centre and 1 point on a share nine times in ten, but another choice of orbitals often changes a share by 10 to 60% of itself, and typically moves a centre by 0.1 eV, or by 0.3 for an early metal's d and 0.7 for a metal's p."}, "notes": ["Our DFT code projects the states on free atoms' orbitals, made orthogonal by Löwdin's method, and our own script averages over energy, so counts and shares are approximate.", "A shell's centre is the mean energy of the middle 80% of its filled states, over all its element's atoms, and its marks are the means around their 10% and 90% points. Its count includes its share of the bonds, so a formally empty shell has one too.", "What a shell has below the lowest energy that is counted, as in the 2s bands of N, O and F, is left out, so its count can be short.", "Energies are from the valence-band top, and states are counted down to −12 eV. A shell may have gaps between its marks, so its centre is a mean and needn't be a level. Weight in a distant band can pull a mark far out, and the centre too.", "The shares of the highest filled and the lowest empty state are means over any states that are degenerate with them. Those within 0.3 eV can differ, since a flatter band nearby can outweigh that state.", "The remaining notes are on the crystal's structure and ground state.", "In a wide-gap oxide of Ti, V, Nb, Ta, Mo or W, the gap in r²SCAN is typically 0 to 15% below the measured edge of absorption, by our tests."], "caution": "Some of these results are doubtful; see the notes after them.", "structure": {"cell": {"a": 5.728, "b": 5.74, "c": 8.65, "alpha": 81.75, "beta": 71.49, "gamma": 68.33}, "sites": [["Na", "2i", 0.0207, 0.266, 0.4351], ["Na", "2i", 0.1098, 0.7266, 0.1845], ["Na", "2i", 0.2583, 0.2424, 0.0114], ["Na", "2i", 0.4444, 0.2428, 0.6013], ["Ti", "2i", 0.342, 0.72, 0.7579], ["O", "2i", 0.1358, 0.5259, 0.8046], ["O", "2i", 0.2055, 0.9759, 0.6232], ["O", "2i", 0.3336, 0.4719, 0.3643], ["O", "2i", 0.3501, 0.842, 0.9374]], "relaxed_in": "r²SCAN", "starting_structure": "a calculated one from the Materials Project"}, "values": {"filled_shells": {"Ti 3d": {"electrons_per_atom": 2.2, "centre_eV": -1.77, "lower_mark_eV": -2.2, "upper_mark_eV": -1.3}, "O 2p": {"electrons_per_atom": 5.1, "centre_eV": -1.08, "lower_mark_eV": -2.1, "upper_mark_eV": -0.1}}, "shares_within_0.3_eV_of_the_valence_band_top_percent": {"O 2p": 98, "the rest": 2}, "shares_within_0.3_eV_of_the_conduction_band_bottom_percent": {"O 2p": 2, "Ti 3d": 2, "the rest": 95}, "shares_of_the_highest_filled_state_percent": {"O 2p": 98, "the rest": 2}, "shares_of_the_lowest_empty_state_percent": {"O 2p": 1, "Ti 3d": 1, "the rest": 98}}, "ground_state": {"method": "r²SCAN", "program": "our DFT code", "energy_above_hull_meV_per_atom": 0, "magnetic_order": "none"}, "notes_on_the_results": {"notes": ["The rest of the states lies in shells that aren't named, such as most elements' outer s, or in no orbital, as between the atoms. At the conduction-band bottom it is so large that the named shells are a poor description. Most metals' empty p shells aren't projected on, so their neighbours' counts and shares take in part of that weight.", "The remaining notes are on the crystal's structure and ground state.", "Learned potentials relaxed some other structures of this formula and put them higher, and DFT didn't calculate them, so one may still be lower."]}, "run_times": {"this_property": ["Our DFT code, r²SCAN single point with density of states (18 atoms, 75 k-points, 847-point k-mesh for the density of states): 46 s on 16 vCPUs (AMD EPYC)."]}}